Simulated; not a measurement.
{"reaction": "[MoF₅(H₂O)]⁻ + F⁻ ⇌ [MoF₆]²⁻ + H₂O", "what": "Binding of F⁻, to give Mo(IV) with 6 × fluoride, at a net charge of −2", "ligand": {"name": "fluoride", "as_a_neutral_molecule": "HF", "SMILES_without_its_movable_protons,_and_with_its_donors_numbered": "[F-:1]"}, "about": "An equilibrium in water at 25 °C and infinite dilution, of the sort that decides what wet etches, cleans and polishes dissolve and keep in solution. A complex here has one central atom, and is given in its lowest form found, with whatever number of bound waters that has. Ions and ligands are crossed to fill series, so many of these species would really precipitate, polymerise or react further, or form too slowly to be seen, and none of that is considered.", "series": ["Binding of F⁻, to give M(IV) with 6 × fluoride, at a net charge of −2", "Binding of L, with a charge of −1, to give Mo(IV) with 6 × L, at a net charge of −2", "Binding of F⁻, to give Mo(IV) with n × fluoride, at a net charge of +4 − n"], "method": {"solvent": "There are two models of the water, both inside a continuum. The fuller one gives each solute 12 explicit outer waters, beyond any that are bound to its centre. The other has no outer waters. The continuum has no hydrogen bonds, and hydrates small or highly charged ions too weakly, so without outer waters a reaction that neutralises charge is often too favourable by many powers of ten.", "structures": "The learned potential OrbMol-v2, with a cheap continuum and corrections from DFT, searched the number of bound waters, the donors, the protons' places, the shape and the conformation. The lowest forms were then relaxed in B3LYP-D4 by PySCF, in C-PCM water with SMD's radii, with def2-SVP on H to F, def2-TZVP on heavier atoms (less the main groups' f functions), and diffuse functions on N, chalcogens and halogens. They were ranked by their free energy in ωB97M-V, the main method, less 8 kJ/mol for each bound water, which is our estimate of its gain from outer waters. The lowest was given outer waters, as were any close second and any likely form with one or two more bound waters, which may last only among outer ones. The lowest of those was then taken, by that method and the potential's vibrations, or by DFT's own where those were in doubt. It's used in every method. The model with no outer waters uses the form from which that cluster was begun, which needn't be its own lowest. Except under its clusters, a species is described below as it is with no outer waters.", "outer_waters": "The learned potential searched about 250 arrangements of the outer waters on that form, and B3LYP-D4 relaxed the whole of the likeliest cluster in which the solute keeps its protons and ligands. Its vibrations are from one-sided differences of DFT's forces, less the potential's estimate of their anharmonic error. A solute X has the chemical potential of X(H₂O)₁₂, less that of (H₂O)₁₂ at a twelfth of the liquid's concentration. One minimum so stands for the liquid's many arrangements. Bound waters may come off as it relaxes, which leaves more than 12 outer ones, and those further ones are subtracted at water's own chemical potential. The solute's conformation isn't searched again among the waters, so it may keep an inner hydrogen bond that they would really open. A free ligand, or an ion with only water's ligands, usually has the mean of two or three independent searches. Any CCSD(T) value with outer waters is ωB97M-V's, plus what CCSD(T) changes in the reaction without them, in which each proton is for this counted as H₃O⁺ less H₂O. There is none if a species has another form among the waters.", "free_energies": "All methods share the terms for nuclear motion: a rigid rotor with B3LYP-D4's unscaled harmonic vibrations, from differences of its forces, with Grimme's free-rotor entropy for modes under about 100 cm⁻¹. Small imaginary wavenumbers, which waters' nearly free turns often give, count as real. The terms include the spin's multiplicity and the symmetry number, which for a complex and its clusters is that of its donors on the nearest ideal polyhedron, halved if it's chiral and its ligand isn't. A linear complex has the whole molecule's, if that is larger. Other forms, conformers and orbital degeneracy aren't counted. Solutes are at 1 mol/L, and water is the pure liquid.", "stand_ins": "So it searched again, with a closed-shell element standing in for the centre, for the forms and outer waters of [MoF₅(H₂O)]⁻, and for the forms and outer waters of [MoF₆]²⁻. DFT relaxed both results with the real element, and the second was taken if it was clearly lower or a new form.", "energies": "Final energies are single points by PySCF, in the def2-TZVPD basis with density fitting, in SMD's continuum of water at 25 °C, with SMD18's radii for Br and I and at least 2 Å for each metal. Elements past Kr have def2's scalar-relativistic core potentials, and there is no other relativity, no spin–orbit coupling and no counterpoise correction. The second continuum is C-PCM, with 1.2 times the van der Waals radii (1.32 Å for H, and at least 2.4 Å for metals) and no surface tensions. The values in a vacuum are on the same structures. There most ions with two or more negative charges don't bind their last electrons, which only the basis holds in. Open shells are unrestricted. Several fillings of the centre's open shell were tried where its levels lie close.", "water": "With outer waters, a water molecule's chemical potential is the step from (H₂O)₁₂ to (H₂O)₁₃, by the means of about 16 searches of each. Without them, it's that of one molecule in the continuum, at 55.34 mol/L.", "properties": "Charges, spins and Wiberg's bond orders are of ωB97M-V's orbitals in SMD, in intrinsic atomic orbitals that are built on the free atoms' Hartree–Fock orbitals. The frontier levels are that calculation's too, where the lowest empty one is often a diffuse state, and the dipole is about the centre of mass.", "tests": "Of 464 species that were searched again with twice the starts, 13 came out over 14 kJ/mol lower with outer waters, which is 2.5 powers of ten in a constant, and 13 as much higher. The largest fall was 25 kJ/mol. Of 925 searches of outer waters on ions that had several, 1 ended over 25 kJ/mol above their middle one, or the lower of two. Such a stray is left out, but wouldn't be noticed in a complex with a ligand, which nearly always has only one. In 189 reactions with no outer waters, ωB97M-V/def2-QZVPPD was 2.9 kJ/mol from the main method on average (4.2% of their free energies' mean size). In 189 reactions with no outer waters, ωB97M-V by Psi4 was 0.9 kJ/mol from the main method on average (1.3% of their free energies' mean size).", "runs": "The runs below include those on rival forms, whose warnings needn't apply to the forms that are used."}, "results": [{"model": "with 12 outer waters", "equation": "[MoF₅(H₂O)]⁻ + F⁻ ⇌ [MoF₆]²⁻ + H₂O", "known_error": "Against 553 binding constants that were measured, or follow from measured constants, ωB97M-V's values with 12 outer waters were 2.5 powers of ten off on average (50% of their mean size), with a mean error of +1.8. The other methods' average misses were: PBE0-D3(BJ) 3.3, r²SCAN-D4 2.9, CCSD(T) 2.5 (on 131). Between like-charged cases that differ only in the ion or the ligand, the 2741 changes were off by 67% of their measured mean size, and 92% of the 1754 of a power of ten or more had the right sign. Within one oxidation state, the 2708 changes were off by 67% of their measured mean size, and 92% of the 1736 of a power of ten or more had the right sign. The check of ωB97M-V, whose marks were 2 powers of ten, 50% and 85%, was missed. For the 270 with a ligand that we class, like this one, as binding by one donor, the mean error was +0.3, with a standard deviation of 1.9. For the 12 with this case's charges, the mean error was −0.8, with a standard deviation of 2.0. For the 44 with this ligand, the mean error was +0.1, with a standard deviation of 1.5. Too few have this ion to give an error for those.", "scatter": "Independent searches of one solute's outer waters scatter by about 6 kJ/mol, which here is a standard deviation of about 1.5 in the value.", "log₁₀ K of binding": {"ωB97M-V": -0.7, "PBE0-D3(BJ)": -2.1, "r²SCAN-D4": -1.9}, "agreement": "The 3 methods agree in sign, and span 1.4. They share the structures and the model of the water, whose errors aren't in that spread."}, {"model": "with no outer waters", "equation": "[MoF₅(H₂O)]⁻ + F⁻ ⇌ [MoF₆]²⁻ + H₂O", "known_error": "Against 553 binding constants that were measured, or follow from measured constants, ωB97M-V's values with no outer waters were 9.3 powers of ten off on average (185% of their mean size), with a mean error of +9.3. The other methods' average misses were: PBE0-D3(BJ) 10.0, r²SCAN-D4 10.1, LC-ωPBE-D3(BJ) 10.4, CCSD(T) 9.1 (on 188). Between like-charged cases that differ only in the ion or the ligand, the 2741 changes were off by 121% of their measured mean size, and 93% of the 1754 of a power of ten or more had the right sign. Within one oxidation state, the 2708 changes were off by 120% of their measured mean size, and 93% of the 1736 of a power of ten or more had the right sign. The check of ωB97M-V, whose marks were 2 powers of ten, 50% and 85%, was missed. For the 270 with a ligand that we class, like this one, as binding by one donor, the mean error was +6.9, with a standard deviation of 5.1. For the 12 with this case's charges, the mean error was +3.5, with a standard deviation of 5.4. For the 44 with this ligand, the mean error was +14.4, with a standard deviation of 3.7. Too few have this ion to give an error for those.", "log₁₀ K of binding": {"ωB97M-V": 14.5, "PBE0-D3(BJ)": 14.3, "r²SCAN-D4": 14.9, "LC-ωPBE-D3(BJ)": 13.8}, "agreement": "The 4 methods agree in sign, and span 1.1, or 8% of ωB97M-V's value. They share the structures and the model of the water, whose errors aren't in that spread.", "in_another_continuum": {"ωB97M-V in C-PCM": 15.2}}], "free_energy's_parts_kJ_per_mol": {"ωB97M-V energy in a vacuum": 117.7, "ωB97M-V SMD solvation": -195.4, "B3LYP-D4 nuclear motion, with spin and symmetry": -5.1, "total with no outer waters": -82.8, "ωB97M-V change to the model with outer waters": 86.6, "total with 12 outer waters": 3.8}, "species": [{"species": "[MoF₅(H₂O)]⁻", "spin": "triplet", "spins_tried": ["triplet", "singlet"], "ωB97M-V_⟨S²⟩": 2.006, "coordination_number": 6, "shape": "octahedral", "opposite_each_other": ["F and F", "F and F", "F and H₂O"], "bonds_to_the_centre": [{"donor": "F", "B3LYP-D4_lengths_Å": [1.94, 1.941, 1.942, 1.942, 1.978], "ωB97M-V_bond_orders": [0.6, 0.6, 0.6, 0.6, 0.54]}, {"donor": "H₂O", "B3LYP-D4_lengths_Å": [2.196], "ωB97M-V_bond_orders": [0.29]}], "ωB97M-V_charges_e": {"Mo": 1.9, "F, on average": -0.62, "H₂O": 0.18}, "ωB97M-V_spin_on_the_centre": 1.78, "most_positive_proton": {"on": "O", "ωB97M-V_charge_e": 0.444, "B3LYP-D4_bond_length_Å": 0.973}, "ωB97M-V_levels_eV": {"highest filled": -8.499, "lowest empty": -0.298}, "ωB97M-V_dipole_D": 9.89, "ωB97M-V_SMD_solvation_energy_kJ_per_mol": -303.6, "B3LYP-D4_zero_point_energy_kJ_per_mol": 89.7, "symmetry_number": 4, "searched": {"relaxations by the learned potential": 704, "constitutions ranked by DFT": 17, "forms that DFT began to relax": 28}, "its_clusters_with_outer_waters": [{"hydrogen_bonds_given_to_the_outer_waters": 2, "hydrogen_bonds_taken_from_them": 5, "ωB97M-V_charge_on_them_e": -0.02, "B3LYP-D4_bonds_to_the_centre_Å": {"F": [1.924, 1.944, 1.952, 1.958, 2.006], "H₂O": [2.121]}, "ωB97M-V_chemical_potential_less_that_with_no_outer_waters_kJ_per_mol": -13.3}]}, {"species": "F⁻", "spin": "singlet", "ωB97M-V_most_negative_donor's_charge_e": -1.0, "ωB97M-V_levels_eV": {"highest filled": -10.196, "lowest empty": 3.901}, "ωB97M-V_dipole_D": 0.0, "ωB97M-V_SMD_solvation_energy_kJ_per_mol": -358.7, "B3LYP-D4_zero_point_energy_kJ_per_mol": 0.0, "symmetry_number": 1, "its_clusters_with_outer_waters": [{"hydrogen_bonds_given_to_the_outer_waters": 0, "hydrogen_bonds_taken_from_them": 5, "ωB97M-V_charge_on_them_e": -0.36, "ωB97M-V_chemical_potential_less_that_with_no_outer_waters_kJ_per_mol": -73.5}, {"hydrogen_bonds_given_to_the_outer_waters": 0, "hydrogen_bonds_taken_from_them": 4, "ωB97M-V_charge_on_them_e": -0.35, "ωB97M-V_chemical_potential_less_that_with_no_outer_waters_kJ_per_mol": -68.4}, {"hydrogen_bonds_given_to_the_outer_waters": 0, "hydrogen_bonds_taken_from_them": 4, "ωB97M-V_charge_on_them_e": -0.33, "ωB97M-V_chemical_potential_less_that_with_no_outer_waters_kJ_per_mol": -70.5}]}, {"species": "[MoF₆]²⁻", "spin": "triplet", "spins_tried": ["triplet", "singlet"], "ωB97M-V_⟨S²⟩": 2.005, "coordination_number": 6, "shape": "octahedral", "bonds_to_the_centre": [{"donor": "F", "B3LYP-D4_lengths_Å": [1.975, 1.975, 1.975, 1.975, 1.975, 1.975], "ωB97M-V_bond_orders": [0.54, 0.54, 0.54, 0.54, 0.54, 0.54]}], "ωB97M-V_charges_e": {"Mo": 1.91, "F, on average": -0.65}, "ωB97M-V_spin_on_the_centre": 1.76, "ωB97M-V_levels_eV": {"highest filled": -7.918, "lowest empty": -0.0}, "ωB97M-V_dipole_D": 0.0, "ωB97M-V_SMD_solvation_energy_kJ_per_mol": -826.8, "B3LYP-D4_zero_point_energy_kJ_per_mol": 24.1, "B3LYP-D4_symmetric_stretch_of_the_bonds_to_the_centre_cm⁻¹": 568, "symmetry_number": 24, "searched": {"relaxations by the learned potential": 704, "constitutions ranked by DFT": 4, "forms that DFT began to relax": 9}, "B3LYP-D4_harmonic_wavenumbers_cm⁻¹": "36 72 129 135 180 209 218 233 236 254 259 494 495 504 568", "B3LYP-D4_atoms_Å": "Mo 0.000 0.000 0.000; F -1.813 0.478 -0.618; F 0.704 0.096 -1.843; F -0.703 -0.097 1.843; F 1.813 -0.478 0.618; F -0.472 -1.904 -0.229; F 0.472 1.904 0.229", "its_clusters_with_outer_waters": [{"hydrogen_bonds_given_to_the_outer_waters": 0, "hydrogen_bonds_taken_from_them": 6, "ωB97M-V_charge_on_them_e": -0.31, "B3LYP-D4_bonds_to_the_centre_Å": {"F": [1.931, 1.952, 1.952, 1.955, 2.014, 2.037]}, "ωB97M-V_chemical_potential_less_that_with_no_outer_waters_kJ_per_mol": -6.6}], "the_first_cluster's_B3LYP-D4_atoms_Å": "Mo 0.000 0.000 0.000; F -1.423 1.326 -0.524; F 1.341 1.014 -0.991; F -1.313 -1.049 0.952; F 1.481 -1.292 0.537; F -0.342 -1.026 -1.629; F 0.370 1.053 1.601; O -0.309 2.529 -4.246; H -0.604 2.915 -5.083; H -0.708 1.616 -4.203; O 0.408 -1.325 -5.798; H 0.340 -0.961 -6.694; H 1.299 -1.037 -5.470; O 2.564 2.731 1.442; H 1.740 2.236 1.617; H 2.345 3.284 0.654; O 2.340 -4.728 3.318; H 3.171 -4.824 2.831; H 2.111 -3.768 3.235; O 2.240 1.800 -3.445; H 1.984 1.539 -2.537; H 1.399 2.135 -3.832; O -0.617 3.616 -1.703; H -0.927 2.809 -1.235; H -0.529 3.324 -2.638; O 2.784 -0.535 -4.721; H 2.613 0.332 -4.266; H 3.480 -0.349 -5.369; O -1.240 0.007 -4.033; H -0.689 -0.494 -4.683; H -0.963 -0.337 -3.159; O 1.635 -2.085 3.141; H 2.388 -1.527 3.447; H 1.525 -1.830 2.200; O 3.779 0.234 1.088; H 3.014 -0.314 0.821; H 3.424 1.154 1.115; O 1.867 4.275 -0.764; H 0.963 4.039 -1.101; H 1.810 5.214 -0.532; O 3.833 -0.466 3.735; H 3.874 -0.158 2.792; H 3.580 0.319 4.243"}], "run_times": ["a search by a learned potential (OrbMol-v2, with a cheap continuum), with single points and forces by B3LYP-D4 in C-PCM water in PySCF, 4 runs (7 to 12 atoms): 47 to 136 s each on 8 vCPUs (AMD EPYC, Intel Xeon).", "relaxation of the likeliest forms by B3LYP-D4 in C-PCM water, in PySCF, 5 runs (7 to 12 atoms): 61 to 415 s each on 8 vCPUs (AMD EPYC, Intel Xeon).", "a search by a learned potential (OrbMol-v2, with a cheap continuum and a closed-shell stand-in for the centre), with single points and forces by B3LYP-D4 in C-PCM water in PySCF, 4 runs (7 to 9 atoms): 45 to 133 s each on 8 vCPUs (AMD EPYC).", "relaxation of the likeliest forms by B3LYP-D4 in C-PCM water, in PySCF, 4 runs (3 to 9 atoms): 17 to 384 s each on 4 vCPUs (AMD EPYC).", "a search by a learned potential (OrbMol-v2, with a cheap continuum), with single points by B3LYP-D4 in C-PCM water in PySCF (3 atoms): 18 s on 8 vCPUs (AMD EPYC).", "vibrations by B3LYP-D4 in C-PCM water, in PySCF, 3 runs (3 to 9 atoms): 5 to 273 s each on 4 vCPUs (AMD EPYC, Intel Xeon).", "def2-TZVPD single points in PySCF, in four functionals in SMD water, and in ωB97M-V also in C-PCM and a vacuum, 10 runs (1 to 9 atoms): 8 to 352 s each on 4 vCPUs (AMD EPYC, Intel Xeon).", "a search of outer waters by a learned potential (OrbMol-v2, with a cheap continuum), 5 runs (37 to 45 atoms): 409 to 788 s each on 32 vCPUs (AMD EPYC).", "relaxation with outer waters by B3LYP-D4 in C-PCM water, in PySCF, 7 runs (37 to 45 atoms): 219 to 5,019 s each on 16 vCPUs (AMD EPYC, Intel Xeon).", "a search of outer waters by a learned potential (OrbMol-v2, with a cheap continuum), with a closed-shell stand-in for the centre, 2 runs (43 to 45 atoms): 844 to 980 s each on 32 vCPUs (AMD EPYC).", "vibrations with outer waters by B3LYP-D4 in C-PCM water, in PySCF, 7 runs (37 to 45 atoms): 590 to 1,931 s each on 32 vCPUs (AMD EPYC, Intel Xeon).", "def2-TZVPD single points in PySCF, in three functionals in SMD water, 2 runs (43 to 45 atoms): 826 to 1,065 s each on 16 vCPUs (AMD EPYC).", "single point by B3LYP-D4 in C-PCM water, in PySCF (1 atoms): 10 s on 4 vCPUs (AMD EPYC).", "def2-TZVPD single points in PySCF, in three functionals in SMD water, 3 runs (37 atoms): 510 to 528 s each on 8 vCPUs (AMD EPYC)."]}